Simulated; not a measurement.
{"material": "ZrO2 with Gd on 6.25% of the cation sites and compensating vacancies on 1.56% of the O sites, as a (001) film at +3% biaxial strain", "series": ["Fluorite oxides with 2 Gd on cation sites and 1 anion vacancy, in a cell of 32 formula units, as a (001) film at +3% strain: the host changes", "ZrO2 with 2 X on cation sites and 1 anion vacancy, in a cell of 32 formula units, as a (001) film at +3% strain: the element X changes", "ZrO2 with 2 Gd on cation sites and 1 anion vacancy, in a cell of 32 formula units, as a (001) film: the strain changes"], "method": "Plane-wave PAW DFT in our DFT code, with static nuclei, in a neutral periodic cell of 32 formula units, Zr30Gd2O63. Structures were searched with the learned potential PET-MAD, which also proposed the steps, and relaxed on r²SCAN+rVV10's forces at the k-point (¼, ¼, ¼). Values in r²SCAN, PBEsol and LDA are each relaxed again in that functional, on its own lattice, and HSE06's are single points on the r²SCAN+rVV10 structures. Energies, gaps and charges are taken on four k-points that include Γ, after a search for lower electronic states, which also tries spin in the main method, and in the others if the gap is narrow. A gap is between the last filled and the first empty level there, a defect's included. The smooth cutoff is centred at 570 eV, or 510 eV in HSE06. The film is a bulk cell with no surfaces, whose plane is held at this strain from the same composition's stress-free polar phase (positive is tensile). It can stretch and shear out of that plane. The polar phase's long axis is a, its polar and spacer layers alternate along b, and its polar axis is c. Space groups are those of the pure oxides. Each phase was tested for a plateau by relaxing its atoms further, towards 0.001 eV/Å, and then its cell if they moved, and any fall of over 0.5 meV per formula unit was kept. The cations are in one fixed quasi-random arrangement. The 4f shell of Gd is held in the core. Coordinations are Hoppe's effective ones, with their weighted bond lengths. PET-MAD tried each compensating vacancy or guest anion on each site in turn, separately in each stress-free phase. The search for the tetragonal phase leans against forms in which Hf and Zr lose their eighth bond, and of two searches for a sevenfold phase, one that keeps it whole is preferred to one that half collapses. Each rival phase is clamped to the same plane, in the lowest of the orientations that fit it best. The polar phase has the film's named orientation, and is listed again in its own lowest one, which is the fair match for its rivals. Lattices are in the first one's axes. The orientations that are tried follow the pure phase's shape and symmetry, so with dopants or vacancies an untried one can lie lower. The other methods keep the main one's orientations, which needn't be their lowest, as the functionals differ in how far they favour a denser one. A phase that wasn't found may last in an orientation that fits less well. Two cells' levels are lined up by the mean electrostatic potential at their O atoms. There is no vibrational, surface or interface energy.", "known_errors": ["The checks against measurements give mean differences, for r²SCAN+rVV10 unless another method is named. Our marks were set beforehand. A value's is in brackets, and changes between compositions or stresses have to be within 50% of their size, with 80% going the right way.", "The polar phase's lattice constants, against measured ones of HfO2 with Ce, Y or Zr and of ZrO2: 0.6% off on 16 values (mark 1%). This met our marks.", "The HSE06 gap, against a film of Hf0.5Zr0.5O2: 6% too high on 1 value (mark 10%). This met our marks.", "The tetragonal phase's energy over the monoclinic's at 0 K, against the heats of that change in hot HfO2 and ZrO2: 28% too high on 2 values (mark 30%); the change is 98% off. This missed our marks.", "Whether the dopants with which one lab found a high remanent polarisation (Y, La, Sr, Ba, Nd, Sm and Er) favour polar over monoclinic HfO2, at 6.25%, more than those with a low one (Al, Ga, In, Mg, Co and Ni): 42 of 42 pairs go the right way. This met our marks. The order within either group wasn't tested.", "Which way HfO2's phases move with more Y, Sr, Ba, Mg or Ce, against experiment: 5 of 6 go the right way. This met our marks. The wrong one is Mg's.", "Other dopants weren't checked, nor the effects of vacancies or strain.", "VASP's r²SCAN+rVV10 differs by 6% on 23 energies (of 36 meV per formula unit on average).", "In undoped crystals, on 33 energies (of 47 meV per formula unit on average), the differences from the RPA are 6% for r²SCAN+rVV10, 33% for r²SCAN, 13% for PBEsol, 35% for LDA and 50% for HSE06.", "A doped cell's stress-free phases are searched twice, the second time harder. So a lower form may remain.", "Another quasi-random arrangement of the dopants changed 84 energies between phases by 24% on average, and 28 meV per formula unit at most."], "doubts": ["Some of these results are doubtful; see the notes after them."], "energy_over_the_polar_phase_meV_per_formula_unit": {"monoclinic (P2₁/c)": {"r²SCAN+rVV10": -86.2, "r²SCAN": -99.9, "PBEsol": -103.5, "LDA": -94.0, "HSE06": -116.9, "methods_agree_on_the_sign": "yes"}, "antipolar orthorhombic (Pbca)": {"r²SCAN+rVV10": -23.9, "r²SCAN": -14.9, "PBEsol": -21.2, "LDA": -27.8, "HSE06": -9.6, "methods_agree_on_the_sign": "yes"}, "tetragonal (P4₂/nmc)": {"r²SCAN+rVV10": -10.5, "PBEsol": -16.6, "LDA": -5.6, "HSE06": -29.7, "methods_agree_on_the_sign": "yes among these, but there is no value in r²SCAN"}, "best-oriented polar": {"r²SCAN+rVV10": -24.0, "r²SCAN": -23.4, "PBEsol": -22.4, "LDA": -22.7, "HSE06": -24.4, "methods_agree_on_the_sign": "yes"}}, "lowest_of_these": {"r²SCAN+rVV10": "monoclinic", "r²SCAN": "monoclinic", "PBEsol": "monoclinic", "LDA": "monoclinic", "HSE06": "monoclinic"}, "changes": {"from": "ZrO2 with Gd on 6.25% of the cation sites and compensating vacancies on 1.56% of the O sites, as a (001) film at 0% biaxial strain", "the monoclinic (P2₁/c) phase's energy over that of the polar phase in the film's named orientation, in meV per formula unit": {"r²SCAN+rVV10": -71.1, "r²SCAN": -70.3, "PBEsol": -70.4, "LDA": -74.2, "HSE06": -76.4, "methods_agree_on_the_sign": "yes"}, "the antipolar orthorhombic (Pbca) phase's energy over that of the polar phase in the film's named orientation, in meV per formula unit": {"r²SCAN+rVV10": -17.3, "r²SCAN": -12.9, "PBEsol": -17.2, "LDA": -21.2, "HSE06": -10.8, "methods_agree_on_the_sign": "yes"}, "the tetragonal (P4₂/nmc) phase's energy over that of the polar phase in the film's named orientation, in meV per formula unit": {"r²SCAN+rVV10": -17.1, "PBEsol": -24.8, "LDA": 1.3, "HSE06": -44.3, "methods_agree_on_the_sign": "too close to tell among these, but there is no value in r²SCAN"}, "the best-oriented polar phase's energy over that of the polar phase in the film's named orientation, in meV per formula unit": {"r²SCAN+rVV10": -24.0, "r²SCAN": -23.4, "PBEsol": -22.4, "LDA": -22.7, "HSE06": -24.4, "methods_agree_on_the_sign": "yes"}, "the polar phase's gap, in eV": {"r²SCAN+rVV10": -0.09, "r²SCAN": -0.06, "PBEsol": -0.06, "LDA": -0.11, "HSE06": -0.08, "methods_agree_on_the_sign": "yes"}, "the polar phase's last filled and first empty levels, in eV": {"HSE06": [-0.05, -0.14]}}, "phases": {"polar orthorhombic (Pca2₁)": {"search": "PET-MAD relaxed 17 starts, of which 17 kept this phase, and r²SCAN+rVV10 refined 1.", "r²SCAN+rVV10": {"a_b_c_A": [5.435, 5.24, 5.037], "angles_deg": [89.6, 89.6, 90.0], "volume_per_cation_site_A3": 35.87, "by_element": {"Gd": {"coordination": 6.9, "bond_A": 2.351, "bader_charge_e": 2.22}, "Zr": {"coordination": 6.3, "bond_A": 2.153, "bader_charge_e": 2.69}, "O": {"coordination": 3.2, "bond_A": 2.161, "bader_charge_e": -1.35}}, "mean_anion_shifts_from_fluorite_A": {"tetragonal_along_a": 0.375, "polar_along_c": 0.226, "antipolar_along_c": 0.235}, "mean_stress_in_the_plane_GPa": 10.6, "rms_shift_from_the_pure_phase_A": 0.15}, "r²SCAN": {"a_b_c_A": [5.451, 5.252, 5.057], "angles_deg": [89.5, 89.4, 90.0]}, "PBEsol": {"a_b_c_A": [5.42, 5.229, 5.021], "angles_deg": [89.5, 89.6, 90.0]}, "LDA": {"a_b_c_A": [5.372, 5.194, 4.973], "angles_deg": [89.6, 89.7, 90.0]}, "gap_eV": {"r²SCAN+rVV10": 3.86, "r²SCAN": 3.93, "PBEsol": 3.44, "LDA": 3.4, "HSE06": 4.96}, "lowest_sites_found": [{"what": "anion vacancy", "bonded_sites": ["Zr", "Zr", "Zr"], "nearest_dopant_A": 4.5}]}, "monoclinic (P2₁/c)": {"search": "PET-MAD relaxed 18 starts, of which 18 kept this phase, and r²SCAN+rVV10 refined 2.", "r²SCAN+rVV10": {"a_b_c_A": [5.435, 5.24, 5.145], "angles_deg": [90.2, 99.3, 90.0], "volume_per_cation_site_A3": 36.15, "by_element": {"Gd": {"coordination": 6.8, "bond_A": 2.307, "bader_charge_e": 2.2}, "Zr": {"coordination": 6.5, "bond_A": 2.143, "bader_charge_e": 2.68}, "O": {"coordination": 3.4, "bond_A": 2.152, "bader_charge_e": -1.34}}, "mean_stress_in_the_plane_GPa": 3.6}, "r²SCAN": {"a_b_c_A": [5.451, 5.252, 5.159], "angles_deg": [90.2, 99.4, 90.0]}, "PBEsol": {"a_b_c_A": [5.42, 5.229, 5.138], "angles_deg": [90.2, 99.7, 90.0]}, "LDA": {"a_b_c_A": [5.372, 5.194, 5.098], "angles_deg": [90.2, 99.7, 90.0]}, "gap_eV": {"r²SCAN+rVV10": 4.1, "r²SCAN": 4.17, "PBEsol": 3.67, "LDA": 3.61, "HSE06": 5.2}, "last_filled_and_first_empty_levels'_shifts_from_the_polar_phase_eV": {"HSE06": [0.03, 0.27]}, "lowest_sites_found": [{"what": "anion vacancy", "bonded_sites": ["Zr", "Zr", "Zr"], "nearest_dopant_A": 3.6}]}, "antipolar orthorhombic (Pbca)": {"search": "PET-MAD relaxed 17 starts, of which 17 kept this phase, and r²SCAN+rVV10 refined 1.", "r²SCAN+rVV10": {"a_b_c_A": [5.435, 5.24, 4.931], "angles_deg": [90.1, 90.2, 90.0], "volume_per_cation_site_A3": 35.11, "by_element": {"Gd": {"coordination": 6.4, "bond_A": 2.314, "bader_charge_e": 2.2}, "Zr": {"coordination": 6.6, "bond_A": 2.165, "bader_charge_e": 2.68}, "O": {"coordination": 3.4, "bond_A": 2.168, "bader_charge_e": -1.35}}, "mean_stress_in_the_plane_GPa": 9.7}, "r²SCAN": {"a_b_c_A": [5.451, 5.252, 4.949], "angles_deg": [90.0, 90.3, 90.0]}, "PBEsol": {"a_b_c_A": [5.42, 5.229, 4.92], "angles_deg": [90.0, 90.3, 90.0]}, "LDA": {"a_b_c_A": [5.372, 5.194, 4.881], "angles_deg": [90.1, 90.2, 90.0]}, "gap_eV": {"r²SCAN+rVV10": 3.86, "r²SCAN": 4.03, "PBEsol": 3.43, "LDA": 3.35, "HSE06": 4.96}, "last_filled_and_first_empty_levels'_shifts_from_the_polar_phase_eV": {"HSE06": [-0.02, -0.02]}, "lowest_sites_found": [{"what": "anion vacancy", "bonded_sites": ["Gd", "Zr", "Zr"], "nearest_dopant_A": 2.0}]}, "tetragonal (P4₂/nmc)": {"search": "PET-MAD relaxed 1 start, of which 0 kept this phase, and r²SCAN+rVV10 refined 1.", "r²SCAN+rVV10": {"a_b_c_A": [5.435, 5.24, 5.084], "angles_deg": [91.3, 85.9, 90.0], "volume_per_cation_site_A3": 36.1, "by_element": {"Gd": {"coordination": 7.5, "bond_A": 2.373, "bader_charge_e": 2.23}, "Zr": {"coordination": 6.0, "bond_A": 2.131, "bader_charge_e": 2.68}, "O": {"coordination": 3.1, "bond_A": 2.141, "bader_charge_e": -1.35}}, "mean_stress_in_the_plane_GPa": 6.4, "rms_shift_from_the_pure_phase_A": 0.35, "share_of_Hf_and_Zr_with_eight_bonds_of_those_that_vacancies_allow": 0.08}, "PBEsol": {"a_b_c_A": [5.42, 5.229, 5.079], "angles_deg": [91.4, 85.4, 90.0]}, "LDA": {"a_b_c_A": [5.372, 5.194, 5.027], "angles_deg": [91.4, 85.8, 90.0]}, "gap_eV": {"r²SCAN+rVV10": 4.53, "PBEsol": 4.06, "LDA": 3.99, "HSE06": 5.65}, "last_filled_and_first_empty_levels'_shifts_from_the_polar_phase_eV": {"HSE06": [-0.1, 0.6]}, "lowest_sites_found": [{"what": "anion vacancy", "bonded_sites": ["Zr", "Zr", "Zr", "Zr"], "nearest_dopant_A": 4.3}]}, "best-oriented polar": {"search": "PET-MAD relaxed 18 starts, of which 18 kept this phase, and r²SCAN+rVV10 refined 1.", "r²SCAN+rVV10": {"a_b_c_A": [5.435, 5.24, 4.994], "angles_deg": [89.4, 90.3, 90.0], "volume_per_cation_site_A3": 35.56, "by_element": {"Gd": {"coordination": 6.9, "bond_A": 2.347, "bader_charge_e": 2.22}, "Zr": {"coordination": 6.4, "bond_A": 2.152, "bader_charge_e": 2.68}, "O": {"coordination": 3.3, "bond_A": 2.158, "bader_charge_e": -1.35}}, "mean_stress_in_the_plane_GPa": 8.3}, "r²SCAN": {"a_b_c_A": [5.451, 5.252, 5.011], "angles_deg": [89.4, 90.3, 90.0]}, "PBEsol": {"a_b_c_A": [5.42, 5.229, 4.98], "angles_deg": [89.4, 90.3, 90.0]}, "LDA": {"a_b_c_A": [5.372, 5.194, 4.936], "angles_deg": [89.4, 90.3, 90.0]}, "gap_eV": {"r²SCAN+rVV10": 3.91, "r²SCAN": 3.97, "PBEsol": 3.49, "LDA": 3.45, "HSE06": 5.01}, "last_filled_and_first_empty_levels'_shifts_from_the_polar_phase_eV": {"HSE06": [-0.02, 0.03]}}, "non-polar orthorhombic (Pbcn)": {"not_found": "It wasn't found without stress, so it wasn't tried as a film."}}, "r²SCAN+rVV10_structure_of_the_polar_phase": {"cell_A": [[10.87, 0.0, 0.0], [0.0, 10.481, 0.0], [0.064, 0.079, 10.074]], "fractional_positions": {"Gd": "0.0066 0.0055 0.0092; 0.2371 0.5057 0.2486", "Zr": "0.0168 0.0014 0.5046; 0.0023 0.2389 0.2611; 0.9886 0.2424 0.7525; 0.0099 0.5058 0.9962; 0.0141 0.5046 0.5012; 0.9861 0.7413 0.2504; 0.9868 0.7397 0.7506; 0.2389 0.0028 0.2542; 0.2358 0.0057 0.7532; 0.2653 0.2396 0.9972; 0.2658 0.2405 0.5013; 0.2364 0.5058 0.7528; 0.2628 0.7419 0.9998; 0.2697 0.7452 0.5057; 0.5142 0.0039 0.9991; 0.5162 0.0101 0.4972; 0.4840 0.2422 0.2436; 0.4845 0.2451 0.7466; 0.5151 0.5047 0.9993; 0.5111 0.5071 0.5002; 0.4822 0.7480 0.2468; 0.4869 0.7437 0.7519; 0.7350 0.0125 0.2499; 0.7335 0.0052 0.7438; 0.7545 0.2350 0.9810; 0.7661 0.2454 0.4968; 0.7242 0.5305 0.2602; 0.7364 0.5059 0.7453; 0.7663 0.7435 0.9952; 0.7666 0.7506 0.5043", "O": "0.1487 0.1418 0.1336; 0.1140 0.1321 0.3813; 0.1451 0.1362 0.6266; 0.1140 0.1472 0.8740; 0.0514 0.4000 0.1652; 0.1649 0.3876 0.4266; 0.0673 0.4040 0.6761; 0.1798 0.4056 0.9273; 0.1268 0.6504 0.1176; 0.1005 0.6375 0.3777; 0.1471 0.6332 0.6219; 0.1075 0.6326 0.8685; 0.0740 0.9061 0.1976; 0.1880 0.9061 0.4344; 0.0705 0.9030 0.6783; 0.1851 0.9011 0.9229; 0.3933 0.1031 0.1233; 0.3630 0.1155 0.3726; 0.3954 0.1127 0.6227; 0.3607 0.1104 0.8725; 0.3340 0.3366 0.1608; 0.4264 0.3532 0.4138; 0.3200 0.3458 0.6703; 0.4313 0.3474 0.9163; 0.3967 0.6134 0.1211; 0.3652 0.6216 0.3809; 0.3959 0.6118 0.6290; 0.3562 0.6123 0.8746; 0.3195 0.8418 0.1738; 0.4337 0.8531 0.4208; 0.3233 0.8451 0.6771; 0.4341 0.8435 0.9250; 0.6389 0.1402 0.1189; 0.6118 0.1424 0.3711; 0.6443 0.1392 0.6207; 0.6079 0.1378 0.8699; 0.5920 0.4011 0.1663; 0.6775 0.4080 0.4204; 0.5693 0.4038 0.6686; 0.6788 0.4020 0.9163; 0.6364 0.6504 0.1267; 0.6081 0.6422 0.3742; 0.6441 0.6398 0.6239; 0.6074 0.6350 0.8748; 0.5714 0.9091 0.1744; 0.6842 0.9091 0.4213; 0.5715 0.9042 0.6697; 0.6812 0.9038 0.9186; 0.8786 0.1595 0.1291; 0.8633 0.1100 0.3753; 0.8962 0.1151 0.6231; 0.8520 0.1105 0.8686; 0.9176 0.3548 0.4035; 0.8204 0.3477 0.6650; 0.9215 0.3456 0.9223; 0.8785 0.6030 0.1273; 0.8535 0.6217 0.3763; 0.8934 0.6120 0.6239; 0.8555 0.6047 0.8730; 0.8271 0.8604 0.1630; 0.9332 0.8448 0.4273; 0.8221 0.8479 0.6727; 0.9287 0.8270 0.9208"}}, "notes_on_the_results": {"doubts": ["The cell that is listed as tetragonal is so only on average. It has distorted with the cell's own period, and only 8% of the Hf and Zr that could have eight bonds keep them. An undistorted tetragonal phase would lie higher.", "In r²SCAN, the tetragonal phase distorted past our own limits for counting it as that phase. It ended 0.52 Å rms from the pure tetragonal phase, with 0 atoms over 0.7 Å from its sites, and 17% of the way to the antipolar phase."]}, "run_times": ["one phase's search with PET-MAD, and its r²SCAN+rVV10 relaxations in our DFT code, 5 runs (95 atoms): 604 to 1,074 s each on 4 vCPUs (AMD EPYC).", "one phase's search with PET-MAD, and its r²SCAN+rVV10 relaxations in our DFT code, 5 runs (95 atoms): 894 to 1,762 s each on 8 vCPUs (AMD EPYC).", "tighter r²SCAN+rVV10 relaxations of the phases in our DFT code, 6 runs (95 atoms): 48 to 187 s each on 8 vCPUs (AMD EPYC, Intel Xeon).", "one phase's r²SCAN+rVV10 relaxations in our DFT code as a clamped film, with starts and steps from PET-MAD, 5 runs (95 atoms): 173 to 520 s each on 8 vCPUs (AMD EPYC, Intel Xeon).", "r²SCAN+rVV10 single points in our DFT code, with a search for lower electronic states and Bader charges (95 atoms): 1,354 s on 8 vCPUs (AMD EPYC).", "the phases, bands and saddle relaxed again in r²SCAN, in our DFT code, with steps from PET-MAD (95 atoms): 1,315 s on 8 vCPUs (Intel Xeon).", "tighter r²SCAN relaxations of the phases in our DFT code (95 atoms): 237 s on 8 vCPUs (AMD EPYC).", "r²SCAN single points in our DFT code, with a search for lower electronic states (95 atoms): 548 s on 8 vCPUs (Intel Xeon).", "the phases, bands and saddle relaxed again in PBEsol, in our DFT code, with steps from PET-MAD (95 atoms): 1,288 s on 8 vCPUs (AMD EPYC).", "tighter PBEsol relaxations of the phases in our DFT code (95 atoms): 521 s on 8 vCPUs (Intel Xeon).", "PBEsol single points in our DFT code, with a search for lower electronic states (95 atoms): 642 s on 8 vCPUs (Intel Xeon).", "the phases, bands and saddle relaxed again in LDA, in our DFT code, with steps from PET-MAD (95 atoms): 4,074 s on 8 vCPUs (Intel Xeon).", "tighter LDA relaxations of the phases in our DFT code (95 atoms): 201 s on 8 vCPUs (Intel Xeon).", "LDA single points in our DFT code, with a search for lower electronic states (95 atoms): 337 s on 8 vCPUs (AMD EPYC).", "HSE06 single points in our DFT code, with a search for lower electronic states (95 atoms): 2,401 s on 16 vCPUs (Intel Xeon).", "HSE06 single points in our DFT code, with a search for lower electronic states, 3 runs (95 atoms): 23 to 69 s each on one H100."]}